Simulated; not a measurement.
{"fragment": "NO", "formula": "NO", "covered_by": "Cl*, 8 in the cell, or 7.8 a nm²", "face": "Ir(111)", "about": "Part of a network of reactions for the thermal atomic layer deposition of Ir on itself. The slab was cut from the crystal at rev-vdW-DF2's lattice (a = 3.859 Å), and is 11.1 Å thick, with its lowest 67% of atoms held. In rev-vdW-DF2's tests of this slab with Cl, CO and an adatom, a finer k-mesh than the energies' moved an energy of adsorption by up to 0.02 eV (1.0%), a wider cell (where the site was the same) by 0.05 eV (2.3%), and more held layers by 0.06 eV (2.9%), where the percentages are of those energies' mean size.", "method": "Plane-wave PAW DFT in our DFT code. rev-vdW-DF2 made the structures and vibrations, from starts that learned potentials proposed, and r²SCAN+rVV10, optB88-vdW and RPBE are single points on those structures. optB88-vdW is close kin to rev-vdW-DF2, so their agreement shows little. RPBE has no dispersion, so it binds large fragments too weakly, to the slab and to each other. A star marks what is adsorbed. Energies are electronic, with no zero-point energy unless they say so. PET-MAD ran with D3 dispersion. The slab is Ir96, with its lowest 64 atoms held, in a cell of 1.03 nm² by 27.5 Å, with a dipole correction. Its k-mesh is 2×2 shifted for structures and 3×3 shifted for energies, which are extrapolated from a Gaussian smearing of 0.2 eV. Each energy had a search for lower electronic states. rev-vdW-DF2's also tested for a magnet, and the other methods have spin only where it found one. In a bond or a structure the slab's atoms are marked (s) and the layer's (l), and z is from the slab's highest atom under the layer alone. Atoms count as bonded within 1.22 times the sum of their covalent radii plus 0.1 Å, and hollows of different stacking aren't told apart. Wavenumbers are with the slab held still, so by the reduced mass the stretch of a bond to one of its atoms is too low, by up to about half where that atom is much the lighter. The layer is held still too, so the stretch of a heavy atom's bond to one of its light atoms can be several times too low. The layer's copies are spectators, and whatever the equation names is added to them. Every structure has that same count, which stay whole on the slab but are arranged anew, and its energy is taken against the layer alone, as its own search arranged it, which needn't be the lowest way. What is added can squeeze the spectators into the rest of a small cell, which can cost more than on a wide face at this coverage. Only a metal atom that is added, bare or in a complex, may bond to spectators, and not if one of its ligands is their like. Any other bond to one counts as another species, and so as another step. Whether such a layer would form, or last at a process's temperature, isn't tested here.", "the_layer_alone_in_rev-vdW-DF2": {"copies_by_their_bonds": {"Cl to 1 Ir": 4, "Cl to 3 Ir": 4}}, "known_errors": ["Against 9 binding energies of H, O and small molecules on Ru, Rh and Ir, derived from measurements, the mean absolute error was 0.33 eV (29% of the mean size) in rev-vdW-DF2, 0.49 (43%) in r²SCAN+rVV10, 0.33 (29%) in optB88-vdW and 0.29 (25%) in RPBE. In rev-vdW-DF2, all of them were too strong. RPBE's error is mostly that of NH₃ and two alkanes, which it binds too weakly or not at all. In rev-vdW-DF2, 7 differences between them of over 0.2 eV (0.61 on average) were 25% off, and 100% had the right sign. So rev-vdW-DF2 missed our pass mark (0.2 eV and 25%, with differences under 50% off and 85% right in sign). Trends between faces are barely tested. No measured case had a halogen, a precursor or a large ligand, or was on Mo or a compound.", "That check is of clean faces. Among spectators only two values were checked, water's binding among O on Ru and CO's barrier to burning among O on Rh (with 0.44 of a layer, against the measured 0.5), and the mean absolute error was 0.18 eV (20% of the mean size) in rev-vdW-DF2, 0.33 (37%) in r²SCAN+rVV10, 0.18 (21%) in optB88-vdW and 0.27 (30%) in RPBE. These are too few for a pass.", "A lower arrangement may exist. A fragment that is no step's reactant has seldom had such a start.", "Of 161 random states and tops on covered faces, a search twice as long from another seed found one lower by over 0.1 eV for 29 (18%), by 1.12 eV at most, and only a higher one for 25. It found one for 1 of the 2 that had none.", "In 14 random cases with no spin in the narrower cells, VASP's r²SCAN+rVV10 gave the saddles' heights over their two ends within 0.008 eV of this program's on average (1.0% of their mean size), and 0.04 eV at worst."], "search": "The learned potential PET-MAD relaxed 72 starts, and then 32 changes to the lowest. Another learned potential relaxed the lowest again. DFT relaxed 5 of the proposed structures.", "reaction": "NO(g) → NO*", "its_energy_eV": {"covered": {"rev-vdW-DF2": -1.92, "r²SCAN+rVV10": -2.0, "optB88-vdW": -1.91, "RPBE": -1.24, "range": "0.76 eV, 43% of their mean size (0.09 eV without RPBE)", "signs": "agree"}, "clean": {"rev-vdW-DF2": -2.24, "r²SCAN+rVV10": -2.26, "optB88-vdW": -2.15, "RPBE": -1.55}}, "rise_from_the_clean_face_eV": {"rev-vdW-DF2": 0.31, "r²SCAN+rVV10": 0.26, "optB88-vdW": 0.23, "RPBE": 0.3, "range": "0.08 eV, 29% of their mean size (0.08 eV without RPBE)", "signs": "agree"}, "in_rev-vdW-DF2": {"bonded": "N to 1 Ir", "bonded_on_the_clean_face": "N to 3 Ir", "bonds_to_the_slab_Å": {"N1–Ir(s)": [1.76]}, "own_bonds_Å": {"N1–O2": 1.15}, "bader_charge_e": -0.1, "bader_charges_e": {"N1": 0.19, "O2": -0.29}, "work_function_eV": {"the_layer_alone": 6.01, "with_it": 5.86}, "wavenumbers_cm-1": "111 113 422 424 537 1872", "to_the_nearest_spectators_Å": ["N1–Cl(l) 3.11", "N1–Cl(l) 3.11", "N1–Cl(l) 3.12"], "structure_Å": "N1 0.00 0.00 2.00; O2 0.00 -0.01 3.15; Ir(s) 0.00 0.00 0.24; Cl(l) 1.56 2.68 2.31; Cl(l) -3.10 0.02 2.31; Cl(l) 1.54 -2.69 2.31"}, "run_times": ["a search for a fragment's layers with the learned potential PET-MAD (112 atoms): 2,053 s on 16 vCPUs (AMD EPYC).", "anneals by molecular dynamics, and relaxations with a learned potential, and not DFT (104 atoms): 101 s on one shared H100.", "relaxations with a learned potential, and not DFT, 2 runs (104 to 106 atoms): 1 to 3 s each on one shared H100.", "rev-vdW-DF2 relaxation of a slab in our DFT code, 10 runs (104 to 106 atoms): 65 to 286 s each on 16 vCPUs (AMD EPYC, Intel Xeon).", "rev-vdW-DF2 single point on a slab in our DFT code, with a search for lower electronic states, 3 runs (104 to 106 atoms): 75 to 677 s each on 16 vCPUs (AMD EPYC).", "a search for a fragment's poses with the learned potential PET-MAD (98 atoms): 179 s on 16 vCPUs (AMD EPYC).", "a search for a fragment's poses among spectators with the learned potential PET-MAD (106 atoms): 460 s on 16 vCPUs (Intel Xeon).", "r²SCAN+rVV10 single point on a slab in our DFT code, with a search for lower electronic states, 2 runs (104 to 106 atoms): 242 to 287 s each on 16 vCPUs (AMD EPYC).", "optB88-vdW single point on a slab in our DFT code, with a search for lower electronic states, 2 runs (104 to 106 atoms): 56 to 93 s each on 16 vCPUs (AMD EPYC).", "RPBE single point on a slab in our DFT code, with a search for lower electronic states, 2 runs (104 to 106 atoms): 60 to 123 s each on 16 vCPUs (AMD EPYC, Intel Xeon).", "rev-vdW-DF2 force constants of an adsorbate by finite differences in our DFT code (106 atoms): 318 s on 16 vCPUs (AMD EPYC)."]}